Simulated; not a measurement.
{"formula": "K3AgMg2F9", "space_group": "C2/m", "property": "effective masses", "method": {"name": "r²SCAN without spin–orbit coupling or phonons, as the bare bands' conductivity masses, averaged over each edge's carriers at 300 K", "program": "The DFT code and BoltzTraP2 26.3.1"}, "notes": ["A carrier's mass is the harmonic mean over directions.", "The distance to the next band is the least at one k-point, among the states within 0.1 eV of the edge.", "The moments are held in their order, which a real crystal may have lost at 300 K. Another order, even of nearly the same energy, can halve or double a heavy mass.", "Values are capped at 50 mₑ. A heavier mass is only rough, and the interpolation's noise can make it far too light.", "The remaining notes are on the crystal's structure and ground state.", "r²SCAN can choose the wrong magnetic order, or give one to a crystal that really has none."], "caution": "Some of these results are doubtful; see the notes after them.", "structure": {"cell": {"a": 9.961, "b": 5.812, "c": 7.15, "beta": 92.03}, "sites": [["K", "2a", 0, 0, 0], ["K", "4i", 0.3366, 0, 0.3361], ["Ag", "2c", 0, 0, 0.5], ["Mg", "4i", 0.3307, 0, 0.8477], ["F", "2b", 0, 0.5, 0], ["F", "4e", 0.25, 0.25, 0], ["F", "4i", 0.1593, 0, 0.6902], ["F", "8j", 0.1001, 0.2652, 0.3207]], "relaxed_in": "r²SCAN", "starting_structure": "a calculated one from the Alexandria database"}, "values": {"electron_mass_mₑ": 19, "electron_masses_by_direction_mₑ": {"along b": 7.4, "at 3° from the normal to the bc plane": "over 50", "at 3° from c": "over 50"}, "electron_density_of_states_mass_mₑ": 10, "effective_density_of_conduction_states_at_300_K_per_cm3": 8.1e+20, "distance_to_the_next_conduction_band_of_its_spin_eV": 4.59, "hole_mass_mₑ": 7.5, "hole_masses_by_direction_mₑ": {"along b": 2.5, "at 2° from c": "over 50", "at 2° from the normal to the bc plane": "over 50"}, "hole_density_of_states_mass_mₑ": 10, "effective_density_of_valence_states_at_300_K_per_cm3": 8.1e+20, "distance_to_the_next_valence_band_of_its_spin_eV": 0.37}, "ground_state": {"method": "r²SCAN", "program": "dft", "energy_above_hull_meV_per_atom": 31, "magnetic_order": "antiferromagnetic"}, "notes_on_the_results": {"notes": ["Electrons: 7.39 mₑ along b, 69 at 3° from the normal to the bc plane and 120 at 3° from c, with a harmonic mean of 19.0. Their density-of-states mass, with all bands and valleys, is 10.1 mₑ. At the edge's own wavevector, the next band of its spin lies 5.72 eV higher. Among the states within 0.1 eV of the edge, that vertical distance falls to about 4.59 eV.", "Holes: 2.52 mₑ along b, 610 at 2° from c and 2800 at 2° from the normal to the bc plane, with a harmonic mean of 7.52. Their density-of-states mass, with all bands and valleys, is 10.2 mₑ. At the edge's own wavevector, the next band of its spin lies 0.37 eV lower. Among the states within 0.1 eV of the edge, that vertical distance is no smaller.", "The gap of these bands, 0.74 eV, is well under HSE06's, 2.56, so their edges may be other states than the real ones, or have other shapes.", "The magnetic cell is twice as large as the crystal's primitive cell. That folds the bands, so the next band can be the same one, brought from another wavevector.", "The remaining notes are on the crystal's structure and ground state.", "The crystal's relaxation began in space group P-3m1 with 15 atoms in the primitive cell, and didn't keep that symmetry.", "Without a U, the gap in r²SCAN of a compound with moments on an open d shell can be several times too narrow."], "on_the_method": {"known_error": "We have no test on magnets or on bands as narrow as its electrons' and holes', whose masses depend strongly on the functional, and whose real carriers often hop as small polarons."}}, "run_times": {"this_property": ["r²SCAN single point with band energies, 4 runs (30 atoms, 90 k-points, spin-polarised): from 75 s (bands at 39 k-points) to 3.1 min (bands at 320 k-points) on 16 vCPUs (Intel Xeon), summing to 7.9 min.", "BoltzTraP2, band interpolation and Boltzmann transport (30 atoms, 6 bands, 219 irreducible k-points): 3 s on 4 vCPUs (AMD EPYC).", "Together these used 2.1 vCPU-hours."]}}